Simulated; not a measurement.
{"formula": "HgCd2Te3", "space_group": "Cmc2_1", "property": "self-trapping of a carrier as a small polaron", "of": {"carrier": "electron"}, "method": {"name": "r²SCAN+rVV10 supercell at one k-point, searched from several distortions in PBEsol, with the carrier's self-interaction avoided by taking its energy from an orbital of the distorted, neutral cell and its forces from a run with a twentieth of it, and corrected for the cell's size", "program": "VASP 6.6.1, with our DFT code for the permittivities, and pydefect 0.10.1 for the correction", "known_error": "In 34 cases in oxides and halides, of which only three were free holes, it agreed with measurement on whether a carrier traps itself."}, "notes": ["A starting distortion around a single atom was calculated for Hg and Cd, and for no other element.", "The values leave out spin–orbit coupling.", "The remaining notes are on the crystal's structure and ground state.", "The ground state's two gaps alone don't show whether spin–orbit coupling has inverted the bands.", "Without spin–orbit coupling, a narrow gap in r²SCAN+rVV10 of a compound of Sb, Te, Hg or Tl can be too wide as well as too narrow.", "With spin–orbit coupling a gap in r²SCAN+rVV10 is usually too narrow, unless the bands are inverted, so it needn't be nearer the real one than the gap without."], "caution": "Some of these results are doubtful; see the notes after them.", "values": {"trapping_energy_eV": 0.0}, "structure": {"cell": {"a": 13.802, "b": 7.971, "c": 7.563}, "sites": [["Hg", "4a", 0, 0.1668, 0], ["Cd", "8b", 0.1669, 0.3333, 0.4988], ["Te", "4a", 0, 0.167, 0.374], ["Te", "8b", 0.1669, 0.3338, 0.8723]], "relaxed_in": "r²SCAN+rVV10", "starting_structure": "a calculated one from the Open Quantum Materials Database"}, "ground_state": {"method": "r²SCAN+rVV10", "program": "our DFT code", "energy_above_hull_meV_per_atom": 8, "magnetic_order": "none"}, "notes_on_the_results": {"notes": ["The supercell has 48 atoms, and its images lie 11.0 Å apart. In that cell, at one mean-value k-point, away from Γ, VASP relaxed two starting distortions with PBEsol, in which none bound the electron, and then the likeliest of them with r²SCAN+rVV10. In r²SCAN+rVV10, at that k-point, the undistorted cell's lowest empty orbital is 56% on Te, 23% on Hg and 21% on Cd, counting only what lies within spheres about the atoms, which would miss much of it if it is s-like.", "No self-trapped electron was found. Held on a single Hg (one with 4 Te neighbours), it costs 1.12 eV more than a free electron at the conduction-band bottom, and is on the verge of spreading out. So the trapping energy is given as 0. A large polaron, wider than the cell, isn't ruled out.", "Another form of this crystal is 4 meV per atom lower, so this one may be unstable to a distortion that this supercell can't hold."]}, "run_times": {"this_property": ["Our DFT code, r²SCAN single point, 2 runs (12 atoms): 16 s (3×3×3 k-mesh) and 32 s (90 k-points) on 4 vCPUs (AMD EPYC).", "Our DFT code, r²SCAN single point with band energies (12 atoms, 60 k-points, bands at 70 k-points): 29 s on 16 vCPUs (AMD EPYC).", "Our DFT code, r²SCAN single point with band energies (12 atoms, 60 k-points, bands at 4 k-points): 26 s on 4 vCPUs (AMD EPYC).", "Our DFT code, r²SCAN DFPT Γ-point phonons, permittivity and Born charges with their ground state (12 atoms, 90 k-points, further k-points of its own for the field's response): 3.2 min on 16 vCPUs (AMD EPYC).", "pydefect, finite-size charge corrections, 2 runs: 2 s each on 4 vCPUs (Intel Xeon)."]}}